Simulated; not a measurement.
{"formula": "Tl2AgBr2Cl2", "space_group": "Pmm2", "property": "magnetic ground state among collinear orders", "method": {"name": "r²SCAN+rVV10", "program": "dft", "known_error": "On insulators without a U in our tests, it told rightly whether a magnet has a net moment or is an antiferromagnet in 124 of 135, missed measured ordered moments by 0.4 μB on average, and gave an order to 9 of 22 that really have none. Its competing phases and elements may have used any of our builds. Put on one zero, their energies agreed within 0.13 meV per atom in nine of ten, but about one magnetic run in fifty ended in another state."}, "notes": ["The moments are spins alone, and a site's is that within a sphere whose radius is about 0.4 of its atom's shortest bond.", "The values with spin–orbit coupling rest on a further run, with no atom moved and the spins started along c. All the others leave it out."], "caution": "Some of these results are doubtful; see the notes after them.", "structure": {"cell": {"a": 4.109, "b": 7.363, "c": 7.381}, "sites": [["Tl", "1a", 0, 0, 0], ["Tl", "1b", 0, 0.5, 0.4622], ["Ag", "1c", 0.5, 0, 0.4854], ["Br", "2h", 0.5, 0.2468, 0.73], ["Cl", "2h", 0.5, 0.2352, 0.2486]], "relaxed_in": "r²SCAN+rVV10", "starting_structure": "a calculated one from the Open Quantum Materials Database"}, "values": {"magnetic_order": "antiferromagnetic", "kind_of_order_is_decided_in_this_method": true, "net_moment_μB_per_formula_unit": 0.0, "site_moments_μB": {"Ag": [0.29, -0.29], "Br": [0.12, -0.12], "Cl": [0.09, -0.09]}, "with_spin_orbit": {"sizes_of_spin_moments_μB": {"Ag": 0.28}}, "without_it_on_the_same_k_points": {"sizes_of_spin_moments_μB": {"Ag": 0.28}}, "list_of_orders": [{"order": "the ground state's order (spins opposed in all of the Ag–Ag pairs at 4.12 Å, all at 7.33 Å and all at 7.35 Å)", "energy_meV_per_magnetic_atom": -48}, {"order": "spins opposed in none of the Ag–Ag pairs at 4.12 Å, all at 7.33 Å and all at 7.35 Å", "energy_meV_per_magnetic_atom": -43}, {"order": "spins opposed in all of the Ag–Ag pairs at 4.12 Å, all at 7.33 Å and none at 7.35 Å", "energy_meV_per_magnetic_atom": -25}, {"order": "spins opposed in none of the Ag–Ag pairs at 4.12 Å, all at 7.33 Å and none at 7.35 Å", "energy_meV_per_magnetic_atom": -22}, {"order": "parallel spins (0.2 μB on Ag)", "energy_meV_per_magnetic_atom": 0}]}, "ground_state": {"method": "r²SCAN+rVV10", "program": "dft", "energy_above_hull_meV_per_atom": 78}, "notes_on_the_results": {"notes": ["By their coarse meshes of k-points, the list's energies can be several meV off.", "Spins are opposed in all of the Ag–Ag pairs at 4.11 Å. The spins form alternating (111) layers, 3.2 Å apart.", "This is the lowest state found from nine collinear starts. The list's distances and energies, per Ag, are from rougher runs with fewer k-points, on the structure relaxed from parallel spins. With the two compared states relaxed and with the full k-points, this state lies 44 meV per Ag below parallel spins. The list leaves out further states, from −14.9 up. In the list, the states at −22 and 0 are metals.", "In r²SCAN+rVV10, a gap as narrow as this crystal's is often half the real one, or less."]}}